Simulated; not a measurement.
{"formula": "Mg5In4", "space_group": "I4/mmm", "property": "electric field gradients and quadrupole couplings", "method": {"name": "r²SCAN", "program": "dft", "known_error": "In our tests on 74 crystals, 83 quadrupole couplings of various elements lay typically 10% from the measured ones, and within 25% four times in five, though small ones can be far off."}, "notes": ["The gradients are for atoms at rest. Vzz is the tensor's principal value of largest size. A coupling is the size of eQVzz/h, for the isotope's tabulated quadrupole moment Q (Stone, IAEA, INDC(NDS)-0833, 2021). A site's number counts its element's sites in the structure's order.", "Spin–orbit coupling is left out, which can move the gradients at and beside In. In our tests it moved some heavy elements' by next to nothing, and Bi's in Bi₂Se₃ by over half."], "caution": "Some of these results are doubtful; see the notes after them.", "structure": {"cell": {"a": 9.544, "c": 4.527}, "sites": [["Mg", "2a", 0, 0, 0], ["Mg", "8h", 0.333, 0.333, 0], ["In", "8i", 0.3238, 0, 0]], "relaxed_in": "r²SCAN", "starting_structure": "a calculated one from the Alexandria database"}, "values": {"sites": {"Mg1": {"Vzz_1e21_V_per_m2": -0.2, "asymmetry": 0.0, "isotope": "25Mg", "quadrupole_coupling_size_MHz": 0.974, "highest_NQR_line_MHz": 0.292}, "Mg2": {"Vzz_1e21_V_per_m2": -0.11, "asymmetry": 0.45, "isotope": "25Mg", "quadrupole_coupling_size_MHz": 0.529, "highest_NQR_line_MHz": 0.153}, "In": {"Vzz_1e21_V_per_m2": -2.9, "asymmetry": 0.76, "Vzz_axis": "at right angles to c (towards a neighbouring Mg)", "isotope": "115In", "quadrupole_coupling_size_MHz": 54.1, "highest_NQR_line_MHz": 8.58}}}, "ground_state": {"method": "r²SCAN", "program": "dft", "energy_above_hull_meV_per_atom": 38, "magnetic_order": "none"}, "notes_on_the_results": {"notes": ["By Löwdin's projections, In's p orbital along the axis of Vzz holds 0.98 electrons, and the two across it 0.86 each on average. These counts move charge from anions to cations, so they compare only between sites with like neighbours, and to about 0.03 electron. In our tests an imbalance of under 0.2 electron followed the gradient poorly.", "At Mg1 and Mg2, a coarser mesh of k-points may change the gradient by up to a quarter, or by 0.04 × 10²¹ V/m² where it is small."]}, "run_times": {"this_property": ["r²SCAN single point with electric field gradients (9 atoms, 2,187 k-points): 13 s on 16 vCPUs (AMD EPYC).", "r²SCAN single point with electric field gradients (9 atoms, 1,029 k-points): 21 s on 4 vCPUs (AMD EPYC).", "r²SCAN single point (9 atoms, 648 k-points): 28 s on 4 vCPUs (AMD EPYC).", "Together these used 6.7 vCPU-minutes."]}}